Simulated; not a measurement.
{"material": "amorphous SiO₂/largely crystalline HfO₂ with an oxide layer of 50% Ca and 50% Sn", "family": "dipole layers between amorphous silica and largely crystalline hafnia", "design": {"dopant": "Sn", "codopant": "Ca", "share": 50}, "added_cations_1e14_per_cm2": {"Ca": 3.63, "Sn": 3.63}, "method": "Learned potentials made this structure. NEP89 quenched the two films, and PET-MAD relaxed them, and then, with every mass set to 25 u, melted the middle of the stack at 5000 K, held it at 3200 K for 4.5 ps, cooled it to 1400 K in 9 ps and then to 100 K, and relaxed it. r²SCAN at 500 eV (PAW, Γ point, dipole correction) then relaxed it for up to 12 steps, towards 0.12 eV/Å. Atoms tagged 0 stayed where the potentials put them, and those tagged 2 moved as one body. The undoped stacks' and crystalline oxides' values were calculated beforehand in the DFT code, with the same PAW files. A threshold shift is the vacuum step of a blank, which is the same stack with a layer of HfO₂, less this stack's.", "check_against_measurements": "This method missed its check: for six elements, differences between mean shifts were 0.32 V off, where 0.25 was allowed and predicting no change gives 0.44. That supports a large change's direction, and not its size. The other quantities are unchecked. No measured shift was compared for Ca. No measured shift was compared for Sn.", "limits": "There is no silicon channel, gate metal or fixed charge, and the layer was put at the interface by hand. The potentials have no explicit long-range electrostatics. PET-MAD's energies favour large dipoles more than r²SCAN's do, so it probably exaggerates differences between layers. The slab's free faces can set its gap. The melt's height is fixed by an assumed volume for each oxide, which the added thickness mostly repeats.", "note": "This is one small glass. Its step scatters from glass to glass by 0.6 to 1.2 V, depending on the layer, so only the mean of many is a prediction. A state's shares are as the DFT code divides it among the atoms, and another division would give other shares.", "zero_of_the_shifts": "The blank only adds HfO₂ to HfO₂, which should shift nothing, yet its vacuum step lies 0.26 ± 0.05 V from that of the stack with no layer, for an unknown cause. So the zero of these shifts is unsure by about that much, and those from the blank were mostly more negative than the measured ones.", "threshold_shift_of_all_cells_V": {"mean": -0.522, "standard_error": 0.074, "cells": 123, "mean_from_the_stack_with_no_layer": -0.273}, "r2SCAN": {"vacuum_step_hafnia_less_silica_eV": -1.947, "slab_gap_eV": 3.512, "highest_filled_state_shares": {"O": 0.96, "Si": 0.02, "Hf": 0.0, "Ca": 0.01, "Sn": 0.01}, "lowest_empty_state_shares": {"O": 0.56, "Si": 0.06, "Hf": 0.07, "Ca": 0.02, "Sn": 0.28}, "threshold_shift_V": 0.529, "largest_force_left_eV_per_angstrom": 0.113, "dopants": {"Ca": {"effective_coordination_number": 5.43, "oxygen_bond_angstrom": 2.447, "share_of_its_oxygens_on_Si": 0.77, "share_of_its_oxygens_on_Hf": 0.32}, "Sn": {"effective_coordination_number": 5.2, "oxygen_bond_angstrom": 2.056, "share_of_its_oxygens_on_Si": 0.65, "share_of_its_oxygens_on_Hf": 0.25}}, "Si_O_Si_bridges": 38, "oxygens_on_one_Si": 20, "O_O_bonds": 0}, "structure_from_the_learned_potentials": {"cell_angstrom": [10.5, 10.5, 29.0], "elements": "O O O O O O Si O O O O O Si Si O O Si O O Si O O Si Si O O O Si O Si Si O O O O O Si O O O Si O O Si Si Si O Si Si Si Si Si O O Si Si O O O O O Si O O Si O O O O O O O Hf O Hf Hf O Hf Hf Hf O Hf O O O O O O O Hf Hf O Hf Hf O O O O Hf O O O Hf O O O O Hf O O O O O Hf O O O Hf Hf Hf O Hf O O O Hf Hf O O O O O O O O O O Hf Hf O O O Hf O O O O O O O Ca Sn O Ca Sn O O Ca O Sn O Ca Sn O", "tags": "11011101000011110100001111110101011001101010001011111001111110011000000121112121222212212121211121221121211211122111211112222122112212222121112211111111111111111111", "positions_angstrom": [[5.4, 1.336, 16.302], [4.805, 9.142, 12.497], [5.738, 10.232, 6.319], [6.784, 3.936, 14.242], [3.668, 6.132, 13.641], [5.032, 2.32, 9.823], [6.43, 6.566, 7.547], [2.583, 8.431, 11.277], [1.25, 0.537, 7.432], [0.655, 1.933, 5.312], [3.642, 8.702, 6.757], [6.142, 5.999, 9.069], [7.948, 3.802, 12.997], [4.9, 6.464, 10.068], [10.052, 1.357, 9.124], [6.587, 0.745, 13.782], [0.728, 7.141, 7.948], [2.322, 1.969, 9.366], [9.621, 7.134, 5.402], [8.644, 1.46, 8.286], [10.139, 5.967, 7.706], [3.02, 0.403, 5.639], [1.027, 5.11, 15.383], [10.275, 10.244, 12.431], [1.024, 9.465, 16.094], [8.866, 0.511, 12.24], [1.02, 6.393, 11.94], [9.951, 9.553, 15.536], [0.461, 9.756, 5.206], [6.065, 8.168, 12.54], [0.999, 1.764, 8.469], [4.03, 5.391, 10.898], [2.16, 6.698, 7.296], [0.918, 7.406, 9.516], [6.965, 3.259, 11.707], [4.944, 6.432, 6.833], [1.363, 0.512, 5.816], [7.647, 2.367, 9.244], [10.196, 9.556, 13.92], [7.773, 0.113, 8.06], [3.792, 1.267, 9.555], [8.379, 9.39, 5.89], [6.559, 0.758, 11.115], [7.14, 9.61, 6.947], [4.124, 10.233, 6.696], [3.674, 7.267, 7.468], [0.67, 6.607, 14.957], [10.28, 2.947, 6.296], [1.13, 7.765, 11.062], [5.278, 0.675, 14.814], [3.379, 9.665, 11.957], [7.31, 0.195, 12.418], [2.255, 5.148, 16.509], [0.056, 8.493, 7.353], [9.87, 8.713, 5.9], [6.557, 2.236, 10.452], [2.662, 10.152, 13.304], [10.474, 8.828, 11.567], [8.292, 5.318, 12.686], [8.711, 8.409, 15.629], [7.984, 2.85, 16.291], [9.252, 5.818, 6.349], [8.962, 2.128, 6.834], [7.374, 9.071, 12.313], [7.039, 4.105, 15.876], [9.746, 4.379, 5.706], [3.961, 7.389, 9.063], [6.796, 8.162, 7.61], [7.65, 5.815, 6.755], [4.055, 0.388, 8.19], [0.745, 3.134, 7.612], [3.65, 0.304, 10.846], [5.143, 6.683, 22.264], [8.975, 3.993, 19.207], [5.086, 0.593, 18.15], [8.518, 5.707, 18.218], [5.142, 2.799, 23.737], [6.821, 8.38, 19.646], [3.392, 4.095, 23.367], [1.48, 10.438, 17.821], [1.643, 2.799, 23.739], [6.894, 9.346, 23.364], [10.393, 0.316, 21.978], [6.893, 2.845, 21.782], [6.839, 9.649, 17.638], [5.145, 8.051, 23.735], [5.142, 10.491, 23.789], [6.96, 1.55, 18.372], [3.391, 2.844, 21.782], [1.866, 5.728, 18.433], [3.393, 9.345, 23.364], [8.502, 9.485, 19.835], [6.89, 4.095, 23.367], [10.462, 2.691, 19.683], [5.091, 2.013, 19.969], [1.406, 4.069, 19.456], [3.393, 0.317, 21.975], [10.433, 6.537, 18.222], [8.641, 6.681, 22.265], [10.396, 8.096, 21.778], [3.449, 9.768, 17.888], [1.579, 9.382, 19.562], [10.393, 9.343, 23.366], [1.68, 1.623, 20.197], [3.394, 5.568, 21.978], [2.816, 3.13, 12.135], [10.472, 1.449, 18.105], [1.642, 6.681, 22.262], [10.117, 9.383, 18.046], [1.154, 1.741, 15.115], [7.864, 5.45, 16.321], [8.643, 8.05, 23.736], [8.642, 10.492, 23.794], [7.095, 2.99, 19.685], [6.643, 4.758, 18.936], [3.322, 7.099, 18.133], [10.394, 2.843, 21.785], [8.608, 0.298, 18.262], [10.325, 8.131, 19.627], [3.221, 2.908, 19.647], [6.408, 7.374, 13.911], [5.144, 1.432, 22.264], [3.394, 8.094, 21.78], [1.642, 5.241, 23.79], [5.142, 5.241, 23.791], [5.196, 5.924, 17.972], [1.643, 1.431, 22.266], [8.644, 2.8, 23.739], [5.543, 4.305, 16.535], [5.149, 7.015, 20.009], [8.639, 5.241, 23.793], [6.891, 5.567, 21.977], [1.653, 6.936, 20.15], [6.896, 8.096, 21.779], [1.642, 8.05, 23.733], [6.895, 0.319, 21.976], [1.644, 10.49, 23.792], [3.448, 8.449, 19.604], [10.392, 4.095, 23.368], [4.054, 1.646, 14.282], [5.188, 9.634, 19.742], [8.615, 6.893, 20.09], [8.645, 1.432, 22.268], [10.39, 5.567, 21.979], [7.025, 7.151, 18.052], [5.81, 7.139, 11.298], [3.236, 1.796, 17.976], [10.386, 4.205, 16.149], [0.808, 0.908, 12.098], [1.572, 4.242, 14.118], [5.606, 5.359, 12.885], [2.492, 5.073, 12.467], [9.219, 0.456, 16.048], [3.635, 3.132, 16.067], [2.169, 1.67, 13.354], [3.764, 4.617, 18.745], [8.707, 1.622, 20.146], [9.455, 7.03, 13.536], [5.127, 7.13, 16.344], [6.648, 8.317, 15.923], [9.112, 2.851, 13.558], [3.157, 7.778, 15.156], [9.757, 2.433, 15.408], [5.165, 9.57, 15.169]]}, "structure_after_r2SCAN": {"cell_angstrom": [10.5, 10.5, 29.0], "elements": "O O O O O O Si O O O O O Si Si O O Si O O Si O O Si Si O O O Si O Si Si O O O O O Si O O O Si O O Si Si Si O Si Si Si Si Si O O Si Si O O O O O Si O O Si O O O O O O O Hf O Hf Hf O Hf Hf Hf O Hf O O O O O O O Hf Hf O Hf Hf O O O O Hf O O O Hf O O O O Hf O O O O O Hf O O O Hf Hf Hf O Hf O O O Hf Hf O O O O O O O O O O Hf Hf O O O Hf O O O O O O O Ca Sn O Ca Sn O O Ca O Sn O Ca Sn O", "tags": "11011101000011110100001111110101011001101010001011111001111110011000000121112121222212212121211121221121211211122111211112222122112212222121112211111111111111111111", "positions_angstrom": [[5.463, 1.462, 15.97], [4.887, 9.185, 12.368], [5.738, 10.232, 6.319], [6.759, 3.801, 14.088], [3.636, 6.022, 13.592], [4.999, 2.365, 9.765], [6.43, 6.566, 7.547], [2.672, 8.377, 11.212], [1.25, 0.537, 7.432], [0.655, 1.933, 5.312], [3.642, 8.702, 6.757], [6.142, 5.999, 9.069], [7.965, 3.723, 12.885], [4.881, 6.439, 10.031], [10.05, 1.354, 9.123], [6.72, 0.742, 13.542], [0.728, 7.141, 7.948], [2.318, 1.99, 9.357], [9.621, 7.134, 5.402], [8.644, 1.46, 8.286], [10.139, 5.967, 7.706], [3.02, 0.403, 5.639], [0.977, 5.225, 15.156], [10.282, 10.298, 12.191], [1.025, 9.561, 15.761], [8.897, 0.557, 11.865], [1.009, 6.451, 11.897], [9.925, 9.604, 15.277], [0.461, 9.756, 5.206], [6.134, 8.191, 12.388], [0.999, 1.764, 8.469], [4.008, 5.361, 10.843], [2.16, 6.698, 7.296], [0.979, 7.364, 9.488], [6.99, 3.194, 11.606], [4.944, 6.432, 6.833], [1.363, 0.512, 5.816], [7.631, 2.415, 9.154], [10.106, 9.606, 13.658], [7.773, 0.113, 8.06], [3.781, 1.288, 9.528], [8.379, 9.39, 5.89], [6.526, 0.719, 10.897], [7.14, 9.61, 6.947], [4.124, 10.233, 6.696], [3.674, 7.267, 7.468], [0.659, 6.757, 14.832], [10.28, 2.947, 6.296], [1.184, 7.789, 10.999], [5.392, 0.699, 14.533], [3.421, 9.634, 11.886], [7.372, 0.189, 12.152], [2.291, 5.185, 16.171], [0.056, 8.493, 7.353], [9.87, 8.713, 5.9], [6.535, 2.239, 10.337], [2.64, 10.042, 13.229], [10.552, 8.912, 11.341], [8.276, 5.254, 12.611], [8.728, 8.447, 15.42], [8.056, 2.944, 16.231], [9.252, 5.818, 6.349], [8.962, 2.128, 6.834], [7.443, 9.063, 12.069], [7.04, 4.095, 15.685], [9.746, 4.379, 5.706], [3.961, 7.389, 9.063], [6.796, 8.162, 7.61], [7.65, 5.815, 6.755], [4.055, 0.388, 8.19], [0.745, 3.134, 7.612], [3.616, 0.34, 10.833], [5.113, 6.866, 21.833], [8.954, 4.19, 18.89], [5.045, 0.735, 17.796], [8.542, 5.853, 17.825], [5.112, 2.982, 23.306], [6.81, 8.544, 19.224], [3.363, 4.278, 22.936], [1.504, 10.667, 17.388], [1.613, 2.983, 23.309], [6.864, 9.529, 22.934], [10.363, 0.499, 21.548], [6.863, 3.028, 21.352], [6.83, 9.781, 17.314], [5.116, 8.234, 23.304], [5.113, 10.674, 23.358], [6.877, 1.657, 18.087], [3.361, 3.027, 21.352], [1.816, 5.881, 18.05], [3.363, 9.529, 22.934], [8.481, 9.65, 19.436], [6.861, 4.278, 22.936], [10.441, 2.872, 19.24], [5.033, 2.174, 19.596], [1.379, 4.246, 19.111], [3.363, 0.5, 21.545], [10.415, 6.75, 17.84], [8.611, 6.864, 21.834], [10.366, 8.279, 21.348], [3.423, 9.906, 17.454], [1.568, 9.574, 19.137], [10.363, 9.526, 22.935], [1.626, 1.77, 19.748], [3.364, 5.751, 21.547], [2.864, 3.141, 12.13], [10.445, 1.743, 17.557], [1.613, 6.864, 21.832], [10.119, 9.642, 17.678], [1.314, 1.848, 15.027], [7.817, 5.513, 15.956], [8.614, 8.233, 23.305], [8.613, 10.675, 23.363], [7.089, 3.167, 19.286], [6.654, 4.955, 18.593], [3.24, 7.256, 17.687], [10.364, 3.026, 21.354], [8.54, 0.474, 17.845], [10.301, 8.346, 19.21], [3.185, 3.064, 19.242], [6.539, 7.404, 13.74], [5.114, 1.615, 21.834], [3.364, 8.278, 21.35], [1.613, 5.424, 23.36], [5.113, 5.424, 23.361], [5.156, 6.019, 17.627], [1.613, 1.614, 21.836], [8.614, 2.984, 23.309], [5.538, 4.32, 16.315], [5.127, 7.168, 19.567], [8.609, 5.424, 23.362], [6.862, 5.75, 21.547], [1.645, 7.122, 19.739], [6.867, 8.279, 21.349], [1.613, 8.233, 23.303], [6.866, 0.502, 21.546], [1.614, 10.674, 23.362], [3.395, 8.602, 19.165], [10.362, 4.278, 22.938], [4.154, 1.583, 13.932], [5.142, 9.776, 19.351], [8.578, 7.071, 19.668], [8.615, 1.616, 21.837], [10.361, 5.751, 21.548], [7.045, 7.308, 17.606], [5.786, 7.107, 11.247], [3.217, 1.94, 17.576], [10.375, 4.371, 16.05], [0.844, 0.961, 11.957], [1.254, 4.35, 13.83], [5.62, 5.362, 12.839], [2.455, 5.068, 12.343], [9.178, 0.527, 15.709], [3.658, 3.209, 15.641], [2.229, 1.584, 13.204], [3.717, 4.8, 18.439], [8.718, 1.784, 19.708], [9.396, 7.015, 13.387], [5.094, 7.165, 16.0], [6.667, 8.333, 15.678], [9.141, 2.804, 13.492], [3.026, 7.811, 15.008], [9.871, 2.52, 15.344], [5.258, 9.629, 14.955]]}, "run_times": ["melt and quench of 2 cells with the learned potential PET-MAD, 64 runs (164 atoms): 2,916 to 5,098 s each on 4 vCPUs (AMD EPYC, Intel Xeon).", "r²SCAN relaxation, 128 runs (164 atoms): 119 to 1,020 s each on 16 vCPUs (AMD EPYC, Intel Xeon).", "HSE06 single point, 2 runs (164 atoms): 821 to 843 s each on 16 vCPUs (Intel Xeon)."]}